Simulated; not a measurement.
{"formula": "Sr8Ir2In", "space_group": "C2/m", "property": "Mössbauer parameters", "of": {"nucleus": "193Ir"}, "method": {"name": "r²SCAN", "program": "dft", "known_error": "These runs use the DFT code's usual PAW data, as the ground state did."}, "notes": ["The hyperfine field rests on the calculated magnetic order, leaves out its orbital and dipolar parts, which can be as large, and isn't given as a value. It has hardly been tested at this nucleus, and may be several times off.", "Spin–orbit coupling is left out, which can move the gradients at and beside Ir and In. In our tests it moved some heavy elements' by next to nothing, and Bi's in Bi₂Se₃ by over half.", "The gradients are those of the magnetic state, whose order, uneven filling of the orbitals or slight distortion can give a site a gradient or an asymmetry that the structure's symmetry forbids."], "caution": "The crystal's structure or ground state is in some doubt; see the notes after the results.", "structure": {"cell": {"a": 9.65, "b": 14.065, "c": 6.038, "beta": 102.47}, "sites": [["Sr", "4g", 0, 0.2483, 0], ["Sr", "4i", 0.3818, 0, 0.2148], ["Sr", "8j", 0.1925, 0.1366, 0.5792], ["Ir", "4h", 0, 0.3152, 0.5], ["In", "2a", 0, 0, 0]], "relaxed_in": "r²SCAN", "starting_structure": "a calculated one from the Alexandria database"}, "values": {"sites": {"Ir": {"isomer_shift_mm_per_s": 2.08, "quadrupole_splitting_mm_per_s": 0.68, "Vzz_1e21_V_per_m2": 4.06, "asymmetry": 0.7, "Vzz_axis": "along b", "contact_hyperfine_field_T": null}}}, "ground_state": {"method": "r²SCAN", "program": "dft", "energy_above_hull_meV_per_atom": 84, "magnetic_order": "ferromagnetic", "kind_of_order_is_decided_in_this_method": false}, "notes_on_the_results": {"notes": ["The parameters are for atoms at rest. Velocities are for the γ ray of 73 keV. The splitting has the sign of eQVzz, for the ground level's tabulated quadrupole moment Q of +751 mb (Stone, IAEA, INDC(NDS)-0833, 2021).", "At Ir the calculation gives a contact hyperfine field of +1.2 T, counted as positive along the crystal's net spin moment.", "By Löwdin's projections in the DFT code, Ir's d orbitals hold 8.34 electrons, and dxy + dx²−y² − (dxz + dyz)/2 − dz² is −0.01, with z along the axis of Vzz. These counts move charge from anions to cations, so they compare only between sites with like neighbours, and to about 0.03 electron. A positive imbalance makes Vzz more positive, but uneven p orbitals, which aren't counted, often outweigh it.", "The isomer shift is against Ir metal, from the density at the nucleus by a straight line that is fitted to the measured shifts of 7 sites. So few sites make the known error itself unsure, and five of them are complex ions, which we calculated in salts of our own choice.", "The remaining notes are on the crystal's structure and ground state.", "The magnetic order is undecided, since no order with opposed spins was tried. DFT often gives a metal weak moments that the real one lacks, so this one's may not be real."]}, "run_times": {"this_property": ["r²SCAN single point with electric field gradients (11 atoms, 540 k-points, spin-polarised): 3.1 min on 16 vCPUs (Intel Xeon).", "r²SCAN single point with electric field gradients on a coarser k-mesh as a check (11 atoms, 240 k-points, spin-polarised): 81 s on 16 vCPUs (Intel Xeon).", "r²SCAN single point (11 atoms, 240 k-points, spin-polarised): 1.8 min on 16 vCPUs (AMD EPYC).", "Together these used 1.7 vCPU-hours."]}}